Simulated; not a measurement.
{"formula": "Ce5C2Cl9", "space_group": "P-1", "property": "electric field gradients and quadrupole couplings", "method": {"name": "r²SCAN+U (U = 1 eV on Ce)", "program": "dft", "known_error": "In our tests on 74 crystals, none a known magnet or with a U, 83 quadrupole couplings lay typically 10% from the measured ones, but small ones can be far off, and in four salts with nearly degenerate d orbitals Fe's Mössbauer splittings were mostly 1.6 to 3 times too large."}, "notes": ["The gradients are for atoms at rest. Vzz is the tensor's principal value of largest size. A coupling is the size of eQVzz/h, for the isotope's tabulated quadrupole moment Q (Stone, IAEA, INDC(NDS)-0833, 2021). A site's number counts its element's sites in the structure's order.", "Spin–orbit coupling is left out, which can move the gradients at and beside Ce. In our tests it moved some heavy elements' by next to nothing, and Bi's in Bi₂Se₃ by over half.", "The gradients are those of the magnetic state, whose order, uneven filling of the orbitals or slight distortion can give a site a gradient or an asymmetry that the structure's symmetry forbids. Where it makes a site's atoms differ, the largest is given. An NQR line leaves out the hyperfine field of that order, which would split it.", "The remaining notes are on the crystal's structure and ground state.", "In our tests on UO₂, CeO₂ and CeF₃, the gap in r²SCAN+U was about 1 to 3 eV too narrow (against the measured gaps in Chen and Kaltsoyannis, J. Phys. Chem. C 126, 11426, 2022; Lukens et al., Chemical Science, 2023; and Itoh et al., Journal of Luminescence, 2009).", "r²SCAN+U can choose the wrong magnetic order, or give one to a crystal that really has none."], "caution": "Some of these results are doubtful; see the notes after them.", "structure": {"cell": {"a": 8.673, "b": 8.816, "c": 11.936, "alpha": 90.64, "beta": 84.64, "gamma": 120.97}, "sites": [["Ce", "2i", 0.1131, 0.2942, 0.5069], ["Ce", "2i", 0.1526, 0.7337, 0.7414], ["Ce", "2i", 0.1932, 0.3965, 0.9932], ["Ce", "2i", 0.2099, 0.1122, 0.2166], ["Ce", "2i", 0.3937, 0.6288, 0.2699], ["C", "2i", 0.1413, 0.3274, 0.3105], ["C", "2i", 0.1608, 0.3575, 0.188], ["Cl", "1a", 0, 0, 0], ["Cl", "1h", 0.5, 0.5, 0.5], ["Cl", "2i", 0.0303, 0.6586, 0.2579], ["Cl", "2i", 0.1926, 0.1053, 0.7231], ["Cl", "2i", 0.1792, 0.7197, -0.0224], ["Cl", "2i", 0.226, 0.6743, 0.5046], ["Cl", "2i", 0.2166, 0.0415, 0.4479], ["Cl", "2i", 0.4185, 0.5785, 0.7701], ["Cl", "2i", 0.4534, 0.2841, -0.0305], ["Cl", "2i", 0.4742, 0.9894, 0.2299]], "relaxed_in": "r²SCAN+U (U = 1 eV on Ce)", "starting_structure": "a calculated one from the Materials Project"}, "values": {"sites": {"Ce1": {"Vzz_1e21_V_per_m2": null}, "Ce2": {"Vzz_1e21_V_per_m2": null}, "Ce3": {"Vzz_1e21_V_per_m2": null}, "Ce4": {"Vzz_1e21_V_per_m2": null}, "Ce5": {"Vzz_1e21_V_per_m2": null}, "C1": {"Vzz_1e21_V_per_m2": -0.45, "asymmetry": 0.61}, "C2": {"Vzz_1e21_V_per_m2": -0.53, "asymmetry": 0.1}, "Cl1": {"Vzz_1e21_V_per_m2": -8.93, "asymmetry": 0.22, "Vzz_axis": "at 88° to its shortest bond (to Ce)", "isotope": "35Cl", "quadrupole_coupling_size_MHz": 17.6, "highest_NQR_line_MHz": 8.9}, "Cl2": {"Vzz_1e21_V_per_m2": -8.4, "asymmetry": 0.37, "Vzz_axis": "at 89° to its shortest bond (to Ce)", "isotope": "35Cl", "quadrupole_coupling_size_MHz": 16.6, "highest_NQR_line_MHz": 8.49}, "Cl3": {"Vzz_1e21_V_per_m2": 2.62, "asymmetry": 0.8, "Vzz_axis": "at 12° to its shortest bond (to Ce)", "isotope": "35Cl", "quadrupole_coupling_size_MHz": 5.17, "highest_NQR_line_MHz": 2.85}, "Cl4": {"Vzz_1e21_V_per_m2": -4.85, "asymmetry": 0.57, "Vzz_axis": "towards a neighbouring Cl", "isotope": "35Cl", "quadrupole_coupling_size_MHz": 9.58, "highest_NQR_line_MHz": 5.04}, "Cl5": {"Vzz_1e21_V_per_m2": -2.01, "asymmetry": 0.46, "Vzz_axis": "at 29° to its shortest bond (to Ce)", "isotope": "35Cl", "quadrupole_coupling_size_MHz": 3.97, "highest_NQR_line_MHz": 2.05}, "Cl6": {"Vzz_1e21_V_per_m2": 4.48, "asymmetry": 0.39, "Vzz_axis": "at 24° to its shortest bond (to Ce)", "isotope": "35Cl", "quadrupole_coupling_size_MHz": 8.85, "highest_NQR_line_MHz": 4.54}, "Cl7": {"Vzz_1e21_V_per_m2": -1.67, "asymmetry": 0.84, "Vzz_axis": "at 89° to its shortest bond (to Ce)", "isotope": "35Cl", "quadrupole_coupling_size_MHz": 3.3, "highest_NQR_line_MHz": 1.83}, "Cl8": {"Vzz_1e21_V_per_m2": -3.98, "asymmetry": 0.67, "Vzz_axis": "at 62° to its shortest bond (to Ce)", "isotope": "35Cl", "quadrupole_coupling_size_MHz": 7.87, "highest_NQR_line_MHz": 4.22}, "Cl9": {"Vzz_1e21_V_per_m2": 4.39, "asymmetry": 0.35, "Vzz_axis": "at 62° to its shortest bond (to Ce)", "isotope": "35Cl", "quadrupole_coupling_size_MHz": 8.68, "highest_NQR_line_MHz": 4.43}, "Cl10": {"Vzz_1e21_V_per_m2": -4.53, "asymmetry": 0.33, "Vzz_axis": "at 88° to its shortest bond (to Ce)", "isotope": "35Cl", "quadrupole_coupling_size_MHz": 8.95, "highest_NQR_line_MHz": 4.56}}}, "ground_state": {"method": "r²SCAN+U", "program": "dft", "energy_above_hull_meV_per_atom": 0, "magnetic_order": "ferrimagnetic", "kind_of_order_is_decided_in_this_method": false}, "notes_on_the_results": {"notes": ["In 10²¹ V/m², Vzz comes out as −11.1 (asymmetry 0.38) at Ce1, +15.0 (asymmetry 0.94) at Ce2, −9.93 (asymmetry 0.92) at Ce3, −15.0 (asymmetry 0.29) at Ce4 and −19.3 (asymmetry 0.24) at Ce5. That isn't given as a value, since the f shell may be partly filled, and this calculation can't be relied on for which of its orbitals are filled.", "By Löwdin's projections, Cl1's p orbital along the axis of Vzz holds 1.92 electrons, and the two across it 1.78 each on average; Cl2's p orbital along the axis of Vzz holds 1.91 electrons, and the two across it 1.78 each on average; Cl4's p orbital along the axis of Vzz holds 1.89 electrons, and the two across it 1.81 each on average. These counts move charge from anions to cations, so they compare only between sites with like neighbours, and to about 0.03 electron. In our tests an imbalance of under 0.2 electron followed the gradient poorly.", "Where the asymmetry is near 1, Vzz's sign and axis say little.", "The remaining notes are on the crystal's structure and ground state.", "The crystal's relaxation moved far from the starting structure.", "The magnetic order is undecided, since the lowest states are too close to rank with confidence.", "The electrons with a U may settle in several states, and this is the lowest that a search found in this cell."]}, "run_times": {"this_property": ["r²SCAN+U single point with electric field gradients (32 atoms, 75 k-points, spin-polarised): 29 min on 16 vCPUs (AMD EPYC).", "r²SCAN+U single point (32 atoms, 75 k-points, spin-polarised): 26 min on 16 vCPUs (AMD EPYC).", "Together these used 15 vCPU-hours."]}}